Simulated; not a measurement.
{"formula": "La3InSe6", "space_group": "Cmc2_1", "property": "refractive index and optical absorption", "method": {"name": "r²SCAN+rVV10 by independent particles, moved to HSE06's gap, without excitons, local fields, phonons or spin–orbit coupling", "program": "dft", "known_error": "In our tests on 54 crystals with direct gaps over 1.2 eV, it missed the refractive index measured below the gap by 3% on average, while Abbe numbers were about a quarter too high, and absorption near the edge was often only half the measured."}, "notes": ["r²SCAN+rVV10 misplaces the f levels of La, so the transitions from or to them are unreliable.", "The onsets share the error of HSE06's gap. In our tests on 150 semiconductors to which it gave 1 to 4 eV, HSE06 missed the measured gap by 0.3 eV on average, and was up to about 1 eV too narrow in ionic ones.", "Coordinates of k are in the reciprocal axes of the conventional cell.", "The remaining notes are on the crystal's structure and ground state.", "The gap in r²SCAN+rVV10 is typically 20 to 30% too narrow, by our tests."], "caution": "Some of these results are doubtful; see the notes after them.", "values": {"refractive_index_at_long_wavelengths": 2.58, "electronic_permittivity": 6.65, "refractive_index_at_589_nm": 2.8, "refractive_index_at_589_nm_by_polarisation": {"along a": 2.8, "along b": 2.75, "along c": 2.86}, "birefringence_at_long_wavelengths": 0.083, "birefringence_at_589_nm": 0.108, "abbe_number": null, "onset_of_direct_absorption_at_1_per_μm_eV": 2.73, "onset_above_band_gap_eV": 0.18, "onset_of_direct_absorption_at_10_per_μm_eV": 3.14, "direct_absorption_at_589_nm_per_μm": 0, "efficiency_of_an_ideal_solar_cell_0.5_μm_thick_by_direct_absorption_percent": 7.8}, "structure": {"cell": {"a": 11.665, "b": 14.487, "c": 7.104}, "sites": [["La", "4a", 0, 0.0991, 0], ["La", "8b", 0.1852, 0.4011, 0.0869], ["In", "4a", 0, 0.3006, 0.6232], ["Se", "4a", 0, 0.2793, 0.2651], ["Se", "4a", 0, 0.4656, 0.7785], ["Se", "8b", 0.1617, 0.0293, 0.2925], ["Se", "8b", 0.1713, 0.2331, 0.8114]], "relaxed_in": "r²SCAN+rVV10", "starting_structure": "a calculated one from the Open Quantum Materials Database"}, "ground_state": {"method": "r²SCAN+rVV10", "program": "dft", "energy_above_hull_meV_per_atom": 29, "magnetic_order": "none"}, "notes_on_the_results": {"notes": ["Every transition is moved up by 0.43 eV, which makes the least direct gap 2.65 eV, as in HSE06. The band gap in HSE06 is 2.55 eV, and without phonons nothing is absorbed between the two.", "The transition across r²SCAN+rVV10's least direct gap, at the zone-boundary point k = (0, 1, 0), is forbidden or nearly so: its Kane energy 2|p|²/m is under 0.01 eV. The first transition at that point whose mean Kane energy is 1 eV or more lies 0.37 eV higher.", "Some polarisation reaches 1 per μm at 2.71 eV, and at 2.85 eV all of them do, a spread of 0.13 eV. By axis, it is first reached at 2.71 eV along a, 2.73 eV along b and 2.85 eV along c.", "Up to 10 eV, the mean ε₂, smoothed by 0.1 eV, has peaks of 8.9 at 4.0 eV and 9.9 at 6.3 eV.", "The mean index rises by 0.2343 from 656 to 486 nm, for an Abbe number of 7.7, which doesn't count, since the crystal absorbs at or near those wavelengths.", "Sunlight (AM1.5G) offers 5.6 mA/cm² above the band gap of 2.55 eV, of which a film 500 nm thick on a mirror, with no reflection at its front, absorbs 3.8 by direct transitions. With only the radiative loss of a perfect absorber with that gap, a film's efficiency would be 7.8%.", "Spin–orbit coupling, which is left out, narrows the band gap by 0.07 eV, and may move the onsets by as much.", "The remaining notes are on the crystal's structure and ground state.", "The crystal lies 29 meV per atom above another structure of this formula, one built by analogy with a form of Pr₃InSe₆, in space group Pnnm."]}, "run_times": {"this_property": ["HSE06 single point with band energies (20 atoms, 16 k-points, bands at 4 k-points): 40 s on 32 vCPUs (AMD EPYC).", "r²SCAN+rVV10 single point with independent-particle optics (20 atoms, 32 k-points, 16-point k-mesh for the optics, 319 bands, k·p interpolation between the k-points): 3.8 min on 4 vCPUs (AMD EPYC).", "r²SCAN+rVV10 single point with independent-particle optics (20 atoms, 32 k-points, 1 k-point for the optics, 110 empty bands): 2.1 min on 4 vCPUs (AMD EPYC).", "Together these used 45 vCPU-minutes."]}}